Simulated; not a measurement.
{"material": "HfO2 with Ba on 3.12% of the cation sites and compensating vacancies on 1.56% of the O sites, as a (111) film at +2% biaxial strain", "series": ["Fluorite oxides with 1 Ba on cation sites and 1 anion vacancy, in a cell of 32 formula units, as a (111) film at +2% strain: the host changes", "HfO2 with 1 X on cation sites and 1 anion vacancy, in a cell of 32 formula units, as a (111) film at +2% strain: the element X changes", "HfO2 with 1 Ba on cation sites and 1 anion vacancy, in a cell of 32 formula units, as a (111) film: the strain changes", "HfO2 with n Ba on cation sites and n anion vacancies, in a cell of 32 formula units, as a (111) film at +2% strain: the number n changes"], "method": "Plane-wave PAW DFT in our DFT code, with static nuclei, in a neutral periodic cell of 32 formula units, Hf31BaO63. Structures were searched with the learned potential PET-MAD, which also proposed the steps, and relaxed on r²SCAN+rVV10's forces at the k-point (¼, ¼, ¼). Values in r²SCAN, PBEsol and LDA are each relaxed again in that functional, on its own lattice, and HSE06's are single points on the r²SCAN+rVV10 structures. Energies, gaps and charges are taken on four k-points that include Γ, after a search for lower electronic states, which also tries spin in the main method, and in the others if the gap is narrow. A gap is between the last filled and the first empty level there, a defect's included. The smooth cutoff is centred at 570 eV, or 510 eV in HSE06. The film is a bulk cell with no surfaces, whose plane is held at this strain from the same composition's stress-free polar phase (positive is tensile). It can stretch and shear out of that plane. The polar phase's long axis is a, its polar and spacer layers alternate along b, and its polar axis is c. Space groups are those of the pure oxides. The starting state was tested for a plateau by relaxing its atoms further, towards 0.001 eV/Å, and then its cell if they moved, and any fall of over 0.5 meV per formula unit was kept. The reversed states and any minimum on a route weren't tested so. The cations are in one fixed quasi-random arrangement. Coordinations are Hoppe's effective ones, with their weighted bond lengths. The dopants' and vacancies' sites aren't searched again in the reversed state, so it can differ in energy. Uniform reversal is a climbing elastic band on which the rows of anions along c are held in step, as is the ions' net shift along a and b. The atoms are otherwise free. A barrier is its top over the starting state. That top wasn't tested for a second unstable direction, so a lower way may lie beside it. The polarisation is half the charge that a reversal moves along c, by Berry phases. Those phases, and the images' and the reversed state's energies, are at (¼, ¼, ¼). The steepest slope is the field along c at which the band's own path would run downhill throughout. Nothing is relaxed in a field, so it only estimates the intrinsic coercive field. Real films switch by nuclei and moving walls, at lower fields. The free path holds no atoms, and its barrier depends on the cell's size. It was searched with PET-MAD, on which its way between the saddles rests. The other methods have only the saddle that is highest in the main one.", "known_errors": ["The checks against measurements give mean differences, for r²SCAN+rVV10 unless another method is named. Our marks were set beforehand. A value's is in brackets, and changes between compositions or stresses have to be within 50% of their size, with 80% going the right way.", "The polarisation by the tetragonal route, against spontaneous ones inferred from Y-doped HfO2 films: 12% off on 3 values (mark 20%). This met our marks.", "That polarisation, against √3 times the remanent one of (111) HfO2 films with Ce, Y or Zr: 2.1 times as large on 5 values (mark 20%); the changes are 46% off; 2 of 2 go the right way. This missed our marks. A remanent value counts only the part of a film that is polar and switches.", "The steepest slope of a uniform reversal's energy against its polarisation, on the route where it's least, against the coercive fields along c of (111) HfO2 films with Ce, Y or Zr: 7.7 times as large on 5 values (mark 50%). This missed our marks. Films switch by nuclei and moving walls.", "Barriers have no measured values. Other dopants weren't checked, nor the effects of vacancies or strain.", "VASP's r²SCAN+rVV10 differs by 4% on 22 barriers (of 74 meV per formula unit on average).", "In undoped crystals, on 24 barriers (of 106 meV per formula unit on average), the differences from the RPA are 5% for r²SCAN+rVV10, 7% for r²SCAN, 5% for PBEsol, 9% for LDA and 12% for HSE06.", "The free path is searched twice, the second time harder, and the lower sound one is kept. ", "Our DFT code warns that the Berry phases' mesh is coarse, but 2×2×4 k-points changed 15 polarisations by 0.3% at most.", "Another quasi-random arrangement of the dopants changed 48 uniform barriers by 11% on average, and 37 meV per formula unit at most."], "starting_state": {"r²SCAN+rVV10": {"a_b_c_A": [5.301, 5.062, 5.101], "angles_deg": [91.5, 91.4, 91.3], "volume_per_cation_site_A3": 34.19, "by_element": {"Ba": {"coordination": 7.0, "bond_A": 2.605, "bader_charge_e": 1.53}, "Hf": {"coordination": 6.5, "bond_A": 2.137, "bader_charge_e": 2.73}, "O": {"coordination": 3.3, "bond_A": 2.137, "bader_charge_e": -1.37}}, "mean_anion_shifts_from_fluorite_A": {"tetragonal_along_a": 0.361, "polar_along_c": 0.268, "antipolar_along_c": 0.273}, "mean_stress_in_the_plane_GPa": 6.4}, "gap_eV": {"r²SCAN+rVV10": 4.52, "HSE06": 5.61}}, "uniform_reversal": {"by the tetragonal structure": {"motion": "The threefold oxygens go back through their fluorite sites, and the same layers end polar.", "barrier_meV_per_formula_unit": {"r²SCAN+rVV10": 59.3, "r²SCAN": 55.3, "PBEsol": 52.2, "LDA": 53.4, "HSE06": 56.7}, "polarisation_uC_per_cm2": {"r²SCAN+rVV10": 42.8, "r²SCAN": 40.4, "PBEsol": 43.4, "LDA": 46.2}, "steepest_slope_as_a_field_there_and_back_MV_per_cm": {"r²SCAN+rVV10": [13.6, 7.0], "r²SCAN": [13.9, 6.0], "PBEsol": [14.2, 7.0], "LDA": [13.3, 7.6]}, "reversed_state's_energy_meV_per_formula_unit": {"r²SCAN+rVV10": 36.6, "r²SCAN": 33.8, "PBEsol": 31.0, "LDA": 32.9}, "r²SCAN+rVV10": {"tetragonal_minimum": "none, so the band may pass by other structures", "polarisation_normal_to_the_film_uC_per_cm2": 24.3, "anions'_mean_travel_against_the_cations_A": 0.478, "effective_charge_of_an_anion_over_that_travel_e": -1.94, "images": {"charge_switched_uC_per_cm2": [0.0, 5.3, 11.2, 17.6, 40.9, 47.2, 49.8, 56.2, 64.8, 72.9, 79.8, 85.6], "energy_meV_per_formula_unit": [0.0, 6.4, 21.9, 39.6, 53.0, 58.1, 59.0, 59.1, 58.9, 57.3, 51.5, 41.5, 36.6], "largest_force_left_eV_per_A": 0.05}}, "top": {"r²SCAN+rVV10": {"a_b_c_A": [5.229, 5.095, 5.088], "angles_deg": [91.2, 92.4, 91.7], "volume_per_cation_site_A3": 33.83, "by_element": {"Ba": {"coordination": 6.9, "bond_A": 2.546, "bader_charge_e": 1.53}, "Hf": {"coordination": 6.2, "bond_A": 2.121, "bader_charge_e": 2.73}, "O": {"coordination": 3.1, "bond_A": 2.125, "bader_charge_e": -1.37}}, "mean_anion_shifts_from_fluorite_A": {"tetragonal_along_a": 0.296, "polar_along_c": -0.01, "antipolar_along_c": -0.028}, "mean_stress_in_the_plane_GPa": 1.1}, "gap_eV": {"r²SCAN+rVV10": 4.62, "HSE06": 5.73}}}, "with the layers changing roles": {"motion": "The spacer layers turn polar as the polar ones turn into spacers. Halfway is the Pbcn structure, or the tetragonal one where the antipolar shift vanishes.", "barrier_meV_per_formula_unit": {"r²SCAN+rVV10": 67.5, "r²SCAN": 44.2, "PBEsol": 63.6, "HSE06": 38.8}, "HSE06_along_the_band": {"about": "The r²SCAN+rVV10 top is image 8, where the start is 0. HSE06 was run on each inner image whose r²SCAN+rVV10 energy over the start is positive and exceeds 80% of HSE06's at that top, and its highest counts as its top. Its own path wasn't relaxed.", "energy_by_image_meV_per_formula_unit": {"2": 17.4, "4": 25.3, "5": 21.7, "6": 20.5, "7": 27.5, "8": 35.5, "9": 38.8, "10": 31.6}}, "another_way": "In r²SCAN+rVV10 this band keeps an antipolar shift halfway, as the Pbcn structure does. A second band to the same state, begun by the tetragonal structure, has a barrier of 68.0 meV per formula unit.", "polarisation_uC_per_cm2": {"r²SCAN+rVV10": 45.0, "r²SCAN": 42.1, "PBEsol": 45.3, "LDA": 48.5}, "steepest_slope_as_a_field_there_and_back_MV_per_cm": {"r²SCAN+rVV10": [12.7, 12.0], "r²SCAN": [9.2, 8.7], "PBEsol": [12.2, 12.2]}, "reversed_state's_energy_meV_per_formula_unit": {"r²SCAN+rVV10": 18.6, "r²SCAN": 16.7, "PBEsol": 16.8, "LDA": 18.8}, "no_field": "In LDA the band takes another way, or is too irregular for one.", "antipolar_shift_near_halfway_A": {"r²SCAN+rVV10": 0.34, "r²SCAN": 0.35, "PBEsol": 0.34, "LDA": 0.02}, "r²SCAN+rVV10": {"polarisation_normal_to_the_film_uC_per_cm2": 25.6, "anions'_mean_travel_against_the_cations_A": 0.505, "effective_charge_of_an_anion_over_that_travel_e": -1.93, "images": {"charge_switched_uC_per_cm2": [0.0, 6.9, 15.0, 23.4, 32.0, 39.2, 45.7, 52.2, 58.7, 67.2, 75.4, 83.0, 90.0], "energy_meV_per_formula_unit": [0.0, 9.4, 30.7, 47.5, 56.6, 59.7, 61.4, 65.0, 67.4, 61.9, 46.1, 27.1, 18.6], "largest_force_left_eV_per_A": 0.06}}, "top": {"r²SCAN+rVV10": {"a_b_c_A": [5.477, 5.027, 5.167], "angles_deg": [91.1, 88.7, 89.6], "volume_per_cation_site_A3": 35.55, "by_element": {"Ba": {"coordination": 6.2, "bond_A": 2.571, "bader_charge_e": 1.55}, "Hf": {"coordination": 5.8, "bond_A": 2.091, "bader_charge_e": 2.73}, "O": {"coordination": 2.9, "bond_A": 2.093, "bader_charge_e": -1.37}}, "mean_anion_shifts_from_fluorite_A": {"tetragonal_along_a": 0.465, "polar_along_c": -0.066, "antipolar_along_c": 0.311}, "mean_stress_in_the_plane_GPa": 2.0}, "gap_eV": {"r²SCAN+rVV10": 4.61, "HSE06": 5.7}}}, "across the cation planes": {"motion": "The threefold oxygens go on through a plane of cations, by the Pbcm structure. That moves charge the opposite way to the other two routes.", "barrier_meV_per_formula_unit": {"r²SCAN+rVV10": 169.1, "r²SCAN": 179.5, "PBEsol": 166.8, "LDA": 167.7, "HSE06": 194.7}, "polarisation_uC_per_cm2": {"r²SCAN+rVV10": 68.7, "r²SCAN": 70.9, "PBEsol": 68.7, "LDA": 67.7}, "steepest_slope_as_a_field_there_and_back_MV_per_cm": {"r²SCAN+rVV10": [18.7, 17.0], "r²SCAN": [20.0, 17.6], "PBEsol": [20.1, 17.6], "LDA": [20.2, 18.5]}, "reversed_state's_energy_meV_per_formula_unit": {"r²SCAN+rVV10": 2.4, "r²SCAN": 1.4, "PBEsol": 1.6, "LDA": 2.5}, "r²SCAN+rVV10": {"polarisation_normal_to_the_film_uC_per_cm2": 39.1, "anions'_mean_travel_against_the_cations_A": 0.725, "effective_charge_of_an_anion_over_that_travel_e": -2.05, "images": {"charge_switched_uC_per_cm2": [0.0, 6.5, 16.4, 29.5, 46.9, 67.9, 88.4, 106.2, 120.1, 130.1, 137.5], "energy_meV_per_formula_unit": [0.0, 8.1, 39.5, 91.3, 144.2, 168.5, 145.1, 91.5, 41.4, 11.5, 2.4], "largest_force_left_eV_per_A": 0.04}}, "top": {"r²SCAN+rVV10": {"a_b_c_A": [5.333, 5.005, 5.049], "angles_deg": [92.7, 91.6, 91.5], "volume_per_cation_site_A3": 33.63, "by_element": {"Ba": {"coordination": 7.4, "bond_A": 2.629, "bader_charge_e": 1.53}, "Hf": {"coordination": 6.0, "bond_A": 2.122, "bader_charge_e": 2.71}, "O": {"coordination": 3.0, "bond_A": 2.113, "bader_charge_e": -1.36}}, "mean_anion_shifts_from_fluorite_A": {"tetragonal_along_a": 0.354, "polar_along_c": 0.62, "antipolar_along_c": 0.616}, "mean_stress_in_the_plane_GPa": 7.2}, "gap_eV": {"r²SCAN+rVV10": 4.06, "HSE06": 5.11}}}}, "easiest_uniform_route": {"r²SCAN+rVV10": "by the tetragonal structure", "r²SCAN": "with the layers changing roles", "PBEsol": "by the tetragonal structure", "HSE06": "with the layers changing roles"}, "lowest_free_path_found": {"search": "PET-MAD relaxed 14 paths, towards 3 reversed states. The one that was kept, by its r²SCAN+rVV10 top, began as the route across the cation planes, taken by single rows of oxygen. It has 8 high summits in PET-MAD, of which r²SCAN+rVV10 refined 1.", "barrier_meV_per_formula_unit": {"r²SCAN+rVV10": 34.2, "r²SCAN": 32.5, "PBEsol": 27.6, "LDA": 30.9, "HSE06": 39.2}, "PET-MAD": {"deepest_well_on_the_way_under_both_polar_states_meV_per_formula_unit": 34}, "r²SCAN+rVV10": {"barrier_eV_per_cell": 1.09, "barrier_over_the_lowest_uniform_one": 0.58, "rows_of_oxygen_at_the_top": {"under a fifth of the way": 0, "on their way": 5, "over four fifths of the way": 3}}, "top": {"r²SCAN+rVV10": {"a_b_c_A": [5.32, 5.017, 5.098], "angles_deg": [92.0, 91.2, 91.5], "volume_per_cation_site_A3": 33.98, "by_element": {"Ba": {"coordination": 6.6, "bond_A": 2.597, "bader_charge_e": 1.54}, "Hf": {"coordination": 6.5, "bond_A": 2.13, "bader_charge_e": 2.72}, "O": {"coordination": 3.3, "bond_A": 2.129, "bader_charge_e": -1.36}}, "mean_anion_shifts_from_fluorite_A": {"tetragonal_along_a": 0.294, "polar_along_c": 0.741, "antipolar_along_c": 0.737}, "mean_stress_in_the_plane_GPa": 3.2}, "gap_eV": {"r²SCAN+rVV10": 4.67, "HSE06": 5.77}}}, "changes": {"from": "HfO2 with Ba on 3.12% of the cation sites and compensating vacancies on 1.56% of the O sites, as a (111) film at 0% biaxial strain", "the barrier to uniform reversal by the tetragonal structure, in meV per formula unit": {"r²SCAN+rVV10": -19.2, "r²SCAN": -18.5, "PBEsol": -18.7, "LDA": -21.3, "HSE06": -12.3, "methods_agree_on_the_sign": "yes"}, "the barrier to uniform reversal with the layers changing roles, in meV per formula unit": {"r²SCAN": -24.6, "PBEsol": -20.2, "HSE06": -22.2, "methods_agree_on_the_sign": "yes among these, but there is no value in LDA", "note": "The other case's record lists a doubt on this."}, "the barrier to uniform reversal across the cation planes, in meV per formula unit": {"r²SCAN+rVV10": 10.8, "r²SCAN": 9.9, "PBEsol": 8.9, "LDA": 12.7, "HSE06": 11.7, "methods_agree_on_the_sign": "yes"}, "the barrier on the lowest free path found, in meV per formula unit": {"r²SCAN+rVV10": -17.5, "r²SCAN": -18.0, "PBEsol": -19.5, "LDA": -19.7, "HSE06": -8.9, "methods_agree_on_the_sign": "yes"}, "the polarisation that reverses by the tetragonal structure, in μC/cm²": {"r²SCAN+rVV10": -6.2, "r²SCAN": -6.7, "PBEsol": -6.0, "LDA": -5.4, "methods_agree_on_the_sign": "yes"}, "the polarisation that reverses across the cation planes, in μC/cm²": {"r²SCAN+rVV10": 3.9, "r²SCAN": 4.6, "PBEsol": 3.8, "LDA": 3.2, "methods_agree_on_the_sign": "yes"}}, "r²SCAN+rVV10_structure_at_the_top_by_the_tetragonal_structure": {"cell_A": [[10.456, -0.055, -0.172], [-0.26, 10.184, -0.172], [-0.26, -0.055, 10.172]], "fractional_positions": {"Ba": "0.9816 0.9792 0.9992", "Hf": "0.0020 0.0022 0.5201; 0.0074 0.2440 0.2553; 0.9968 0.2612 0.7714; 0.0066 0.5034 0.0270; 0.0003 0.4931 0.5086; 0.0053 0.7486 0.2734; 0.0204 0.7282 0.7625; 0.2499 0.9955 0.2667; 0.2398 0.0013 0.7702; 0.2461 0.2388 0.0166; 0.2420 0.2534 0.5209; 0.2610 0.4992 0.2697; 0.2521 0.4971 0.7777; 0.2578 0.7416 0.0242; 0.2500 0.7574 0.5246; 0.4886 0.0079 0.0240; 0.4837 0.0249 0.5271; 0.4973 0.2562 0.2740; 0.5177 0.2671 0.7698; 0.4954 0.5049 0.0251; 0.4906 0.5244 0.5300; 0.5056 0.7581 0.2819; 0.5293 0.7628 0.7743; 0.7420 0.9934 0.2582; 0.7439 0.0178 0.7478; 0.7367 0.2383 0.0231; 0.7582 0.2397 0.4998; 0.7542 0.4852 0.2584; 0.7580 0.5030 0.7594; 0.7422 0.7369 0.0288; 0.7628 0.7435 0.5082", "O": "0.1477 0.1259 0.1515; 0.0902 0.1342 0.3975; 0.1511 0.1194 0.6353; 0.1093 0.1344 0.8774; 0.0986 0.3635 0.1283; 0.1538 0.3811 0.3837; 0.0934 0.3680 0.6320; 0.1570 0.3702 0.8862; 0.1551 0.6131 0.1432; 0.1001 0.6305 0.4015; 0.1554 0.6278 0.6509; 0.1116 0.6149 0.8964; 0.1183 0.8564 0.1651; 0.1558 0.8911 0.4120; 0.0919 0.8751 0.6544; 0.1630 0.8584 0.8911; 0.3912 0.1332 0.1423; 0.3438 0.1391 0.3910; 0.3969 0.1616 0.6386; 0.3496 0.1123 0.9006; 0.3490 0.3825 0.1376; 0.4108 0.3935 0.3871; 0.3398 0.4078 0.6283; 0.4060 0.3720 0.8881; 0.4033 0.6317 0.1490; 0.3485 0.6394 0.3962; 0.4066 0.6620 0.6446; 0.3572 0.6156 0.9043; 0.3532 0.8867 0.1356; 0.4054 0.8896 0.3865; 0.3388 0.9099 0.6292; 0.4185 0.8666 0.8903; 0.6337 0.1133 0.1427; 0.5935 0.1215 0.3919; 0.6451 0.1508 0.6400; 0.5950 0.1245 0.8918; 0.5955 0.3602 0.1282; 0.6597 0.3596 0.3744; 0.5943 0.4054 0.6470; 0.6677 0.3729 0.8837; 0.6478 0.6090 0.1478; 0.5995 0.6251 0.3999; 0.6597 0.6489 0.6513; 0.6076 0.6243 0.8995; 0.5962 0.8624 0.1352; 0.6599 0.8654 0.3892; 0.5883 0.9075 0.6529; 0.6972 0.8792 0.8910; 0.8712 0.1322 0.1521; 0.8440 0.0946 0.4016; 0.8986 0.1266 0.6401; 0.8426 0.1548 0.8767; 0.8517 0.3786 0.1271; 0.9048 0.3543 0.3874; 0.8403 0.3739 0.6332; 0.9142 0.4152 0.8697; 0.9002 0.6199 0.1468; 0.8485 0.6012 0.3985; 0.9061 0.6147 0.6410; 0.8687 0.6759 0.8918; 0.8441 0.8595 0.1573; 0.9103 0.8514 0.4051; 0.8443 0.8782 0.6489"}}, "notes_on_the_results": {"doubts": ["In LDA the band with the layers changing roles settled on another way than in r²SCAN+rVV10, so its top (64.3 meV per formula unit) isn't counted as this route's barrier."]}, "run_times": ["tighter r²SCAN+rVV10 relaxations of the phases in our DFT code, 6 runs (95 atoms): 55 to 166 s each on 8 vCPUs (AMD EPYC, Intel Xeon).", "one route's r²SCAN+rVV10 relaxations and elastic bands in our DFT code, with starts and steps from PET-MAD, 4 runs (95 atoms): 615 to 1,499 s each on 8 vCPUs (AMD EPYC, Intel Xeon).", "a search for paths with PET-MAD, and its r²SCAN+rVV10 saddles in our DFT code, 2 runs (95 atoms): 847 to 2,384 s each on 16 vCPUs (Intel Xeon).", "r²SCAN+rVV10 single points in our DFT code, with a search for lower electronic states and Bader charges (95 atoms): 2,967 s on 8 vCPUs (Intel Xeon).", "the phases, bands and saddle relaxed again in r²SCAN, in our DFT code, with steps from PET-MAD (95 atoms): 7,780 s on 8 vCPUs (Intel Xeon).", "tighter r²SCAN relaxations of the phases in our DFT code (95 atoms): 298 s on 8 vCPUs (AMD EPYC).", "r²SCAN single points in our DFT code, with a search for lower electronic states (95 atoms): 1,525 s on 8 vCPUs (Intel Xeon).", "the phases, bands and saddle relaxed again in PBEsol, in our DFT code, with steps from PET-MAD (95 atoms): 4,125 s on 8 vCPUs (Intel Xeon).", "tighter PBEsol relaxations of the phases in our DFT code (95 atoms): 472 s on 8 vCPUs (Intel Xeon).", "PBEsol single points in our DFT code, with a search for lower electronic states (95 atoms): 255 s on 8 vCPUs (Intel Xeon).", "the phases, bands and saddle relaxed again in LDA, in our DFT code, with steps from PET-MAD (95 atoms): 3,105 s on 8 vCPUs (AMD EPYC).", "tighter LDA relaxations of the phases in our DFT code (95 atoms): 634 s on 8 vCPUs (Intel Xeon).", "LDA single points in our DFT code, with a search for lower electronic states (95 atoms): 240 s on 8 vCPUs (Intel Xeon).", "HSE06 single points in our DFT code, with a search for lower electronic states (95 atoms): 9,343 s on 16 vCPUs (Intel Xeon).", "r²SCAN+rVV10 single points in our DFT code, with a search for lower electronic states and Berry phases (95 atoms): 2,731 s on 8 vCPUs (Intel Xeon).", "r²SCAN single points in our DFT code, with a search for lower electronic states and Berry phases (95 atoms): 2,054 s on 8 vCPUs (AMD EPYC).", "PBEsol single points in our DFT code, with a search for lower electronic states and Berry phases (95 atoms): 1,584 s on 8 vCPUs (Intel Xeon).", "LDA single points in our DFT code, with a search for lower electronic states and Berry phases (95 atoms): 929 s on 8 vCPUs (Intel Xeon).", "r²SCAN+rVV10 single points in our DFT code, with a search for lower electronic states (95 atoms): 386 s on 8 vCPUs (Intel Xeon).", "HSE06 single points in our DFT code, with a search for lower electronic states (95 atoms): 80 s on one H100."]}